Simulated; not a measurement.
{"formula": "Zr3Rh", "space_group": "I-42m", "property": "magnetic ground state among collinear orders", "method": {"name": "r²SCAN", "program": "dft", "known_error": "On metals with no moment on V to Ni or in an f shell in our tests, it told rightly whether a magnet has a net moment or is an antiferromagnet in 4 of 7, gave moments to 7 of 18 that have no magnetic order, and made weak magnets' moments several times too large. Its competing phases and elements may have used any of our builds. Put on one zero, their energies agreed within 0.13 meV per atom in nine of ten, but about one magnetic run in fifty ended in another state."}, "notes": ["The moments are spins alone, and a site's is that within a sphere whose radius is about 0.4 of its atom's shortest bond.", "A label such as Zr2 counts that element's sites, in the structure's order.", "The polarisation is averaged over about 0.1 eV."], "caution": "Some of these results are doubtful; see the notes after them.", "values": {"magnetic_order": "ferromagnetic", "kind_of_order_is_decided_in_this_method": false, "net_moment_μB_per_formula_unit": 0.26, "magnetisation_T": 0.037, "site_moments_μB": {"Zr2": 0.13}, "spin_polarisation_at_fermi_level_percent": 6, "list_of_orders": [{"order": "parallel spins", "energy_meV_per_magnetic_atom": 0}, {"order": "spins opposed in all of the Zr2–Zr2 pairs at 3.41 Å", "energy_meV_per_magnetic_atom": 1.6}, {"order": "no moments", "energy_meV_per_magnetic_atom": 3.7}]}, "structure": {"cell": {"a": 10.721, "c": 5.749}, "sites": [["Zr", "8f", 0.3548, 0, 0], ["Zr", "8i", 0.0959, 0.0959, 0.2366], ["Zr", "8i", 0.2045, 0.2045, 0.7471], ["Rh", "8g", 0.2938, 0, 0.5]], "relaxed_in": "r²SCAN", "starting_structure": "a calculated one from the Materials Project"}, "ground_state": {"method": "r²SCAN", "program": "dft", "energy_above_hull_meV_per_atom": 1}, "notes_on_the_results": {"notes": ["By their coarse meshes of k-points, the list's energies can be several meV off.", "Learned potentials relaxed some other structures of this formula and put them higher, and DFT didn't calculate them, so one may still be lower.", "The magnetic order is undecided, since the lowest states are too close to rank with confidence. The values are for one of them. DFT often gives a metal weak moments that the real one lacks, so this one's may not be real.", "No state is clearly lower than this one, of those found from 13 collinear starts. The list's distances and energies, per magnetic atom, are from rougher runs with fewer k-points, on the structure relaxed from parallel spins. With the full k-points, and relaxed only where that promised a gain, the best other state lies 1.7 meV per magnetic atom higher. One rougher run, whose opposed spins are slight within the atomic spheres, ended 2.4 meV per magnetic atom above parallel spins, and isn't counted among the other states. The atoms that count as magnetic here are 1/3 of the Zr."]}}